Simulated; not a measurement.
{"formula": "HfAu4", "space_group": "I4/m", "property": "plasma frequency and Fermi velocity", "method": {"name": "r²SCAN", "program": "The DFT code and BoltzTraP2 26.3.1", "known_error": "In our tests on 28 metals, its plasma frequencies missed the measured ones by 13% in the median and were mostly too high, most of all in the magnets Fe and FeSn, at 1.7 and 2.6 times the measured."}, "notes": ["BoltzTraP2 interpolated the bands from 352 irreducible k-points. The sums over the Fermi surface are at 300 K, without spin–orbit coupling. The plasma frequency is Drude's, unscreened. All electrons are taken to have one mean free path λ, which isn't calculated. Correlations that make electrons heavier are left out."], "caution": "The crystal's structure or ground state is in some doubt; see the notes after the results.", "structure": {"cell": {"a": 6.647, "c": 4.034}, "sites": [["Hf", "2a", 0, 0, 0], ["Au", "8h", 0.2053, 0.3944, 0]], "relaxed_in": "r²SCAN", "starting_structure": "a calculated one, made by putting other elements into a structure from the Materials Project or the Crystallography Open Database and relaxing it with the learned potential PET-OMat"}, "values": {"plasma_frequency_eV": 3.73, "rms_fermi_velocity_1e5_m_per_s": 6.29, "resistivity_times_mean_free_path_1e-16_ohm_m2": 25.8, "lowest_plasma_frequency_eV": 3.54, "highest_plasma_frequency_eV": 4.08, "resistivity_times_mean_free_path_along_best_axis_1e-16_ohm_m2": 21.1, "resistivity_times_mean_free_path_along_worst_axis_1e-16_ohm_m2": 29.1}, "ground_state": {"method": "r²SCAN", "program": "dft", "energy_above_hull_meV_per_atom": 11, "magnetic_order": "none"}, "notes_on_the_results": {"notes": ["The plasma frequency is 3.54 eV in the ab plane and 4.08 along c, with a root mean square of 3.73. On their own k-mesh, these sums have 0.24 states per eV and atom at the Fermi level.", "The resistivity times λ is 29.1 × 10⁻¹⁶ Ω m² in the ab plane and 21.1 along c, with a harmonic mean of 25.8.", "The remaining notes are on the crystal's structure and ground state.", "The crystal lies 11 meV per atom above another structure of this formula, one built by analogy with a form of ZrAu₄, in space group Pnma."]}, "run_times": {"this_property": ["r²SCAN single point with band energies, 3 runs (5 atoms, 500 k-points): from 13 s (bands at 125 k-points) to 23 s (bands at 320 k-points) on 4 vCPUs (AMD EPYC), summing to 54 s.", "BoltzTraP2, band interpolation and Boltzmann transport, 2 runs (5 atoms, 4 bands): 10 s (125 irreducible k-points) and 12 s (352 irreducible k-points) on 4 vCPUs (AMD EPYC).", "Together these used 5.1 vCPU-minutes."]}}